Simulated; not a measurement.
{"material": "amorphous Al₂Si₂O₇ on monolayer WS₂", "family": "amorphous insulators on monolayer channels", "design": {"channel": "WS2", "host": "Al", "guest": "Si", "share": 0.5, "nitrogen": 0}, "what": "one periodic stack of amorphous Al₂Si₂O₇ and monolayer WS₂, with two interfaces", "formula": "Al24W12H8O88S24Si24", "method": "A stack is periodic, with one perfect trigonal prismatic sheet of 12 formula units between the two faces of a film of the insulator. The film was melted and quenched alone by the learned potential PET-MAD, with every mass set to 25 u, and four hydrogens on each face, which extra anions balance (two H₂O in an oxide). Restraints kept it within 21 Å, the anions apart, and each hydrogen on an anion near its face. That potential, with D3's dispersion, laid the sheet on the film and set the stack's height. Then r²SCAN+rVV10 relaxed its atoms for up to about eight steps at Γ, and r²SCAN at one other k-point lined up the sheet and the film's middle by the potentials at their atoms. The insulator's edges are medians over 6 cells of the glass alone, which PET-MAD quenched and r²SCAN relaxed. They are from PBE0 with 1/ε∞ of exact exchange, in one snapshot of PET-MAD's zero-point and 300 K vibrations. The sheet is cut from the 2H crystal, as r²SCAN+rVV10 relaxes that. Its edges are the free sheet's in HSE06, each moved as spin–orbit coupling moves r²SCAN's. The code is our DFT code, but for the crystal, the spin–orbit shifts and the glass's ε∞, which are VASP's.", "check_against_measurements": {"summary": "This method failed its check, against 20 barriers for holes by photoemission on MoS₂ and WS₂ of one or more layers. A change of insulator was 1.31 eV off (root mean square), where 0.5 was allowed and predicting no change gives 1.28. The values were 1.0 eV off, and the worst, one each of TiO₂ and ZnO, 2.5 eV. Three changes of channel on silica were 0.95 eV off, against 0.57. Six conduction edges by internal photoemission were from 0.4 eV too low to 1.4 eV too high. These figures are from before hydrogen was tethered to the anions in the melt. The channel's gap, which the barrier for electrons subtracts, is unchecked, as are the density, the permittivity and the bonds.", "properties": {}}, "caveats": ["The barriers rest on the dipoles of the film's faces, which the potential and the assumed amount of hydrogen set, and the standard errors leave that out. The potential feels no long-range field, and nothing keeps a film unpolarised. So a stack's barriers are for the film's middle, between faces whose own can differ by 2 eV. An insulator that is grown on a sheet may meet it quite differently, and its screening of the sheet's gap isn't included.", "A stack has a gap if r²SCAN gives it over 0.3 eV at its one k-point. The others are averaged in, and the mean is unsound if they are the majority.", "By our own rule, a cell is partly crystallised if its cations' strongest Bragg peak is over half a perfect crystal's. Glassy ones have 0.15 to 0.4 of it, and some lie between.", "The hybrid's gaps of these glasses can miss those of real films by about 2 eV either way. Silica's is 9.9 eV against a measured 8.9 (Afanas'ev and Stesmans, 2000).", "The quick quench leaves defects in some films, such as molecules of water, or silicon with under four anions."], "against_photoemission": "This very pair wasn't compared. In the check's Al₂O₃ on monolayer WS₂, the barrier for holes is 0.32 eV above one group's measured value. In the check's SiO₂ on monolayer WS₂, the barrier for holes is 0.97 eV above one group's measured value. In the check's SiO₂ on multilayer WS₂, the insulator's conduction edge over the channel's valence edge is 0.59 eV above one group's measured value, and the barrier for holes is 0.85 eV above one group's measured value. This design may miss by another amount.", "this_stack": {"electron_barrier_ev": 3.501, "hole_barrier_ev": 2.962, "r2scan_gap_at_one_k_point_ev": 2.363}, "mean_of_all_stacks": {"electron_barrier_ev": 2.26, "hole_barrier_ev": 4.204, "percent_with_a_gap": 100.0}, "partly_crystallised": false, "strongest_bragg_peak_of_the_cations": 0.222, "closest_pair_across_without_hydrogen": {"atoms": "S–Al", "angstrom": 2.7}, "hydrogens_on_no_anion": 0, "oxygens_with_two_or_more_hydrogens": 0, "silicons_with_under_four_anions": 0, "quench_ps": 13.8, "structure_from_learned_potential": {"lattice_angstrom": [[10.97, 0.0, 0.0], [-5.485, 9.5, 0.0], [0.0, 0.0, 27.291]], "sites_fractional": [["W", 0.134, 0.6553, 0.0508], ["S", 0.8001, 0.3209, 0.9951], ["S", 0.8028, 0.3219, 0.1096], ["W", 0.3014, 0.9893, 0.0523], ["S", 0.9662, 0.6544, 0.9949], ["S", 0.9694, 0.6543, 0.1094], ["W", 0.1349, 0.1544, 0.052], ["S", 0.8015, 0.82, 0.9955], ["S", 0.8011, 0.8206, 0.1099], ["W", 0.3021, 0.4884, 0.0514], ["S", 0.9677, 0.1529, 0.9945], ["S", 0.9686, 0.1555, 0.1091], ["W", 0.4693, 0.8217, 0.0516], ["S", 0.1348, 0.4883, 0.9938], ["S", 0.1329, 0.4876, 0.1066], ["W", 0.4671, 0.3201, 0.0525], ["S", 0.1341, 0.9873, 0.9949], ["S", 0.1348, 0.9885, 0.1096], ["W", 0.6348, 0.6544, 0.0525], ["S", 0.3021, 0.3212, 0.9946], ["S", 0.3007, 0.3227, 0.1092], ["W", 0.8026, 0.9875, 0.0524], ["S", 0.4698, 0.6551, 0.9948], ["S", 0.4672, 0.6548, 0.109], ["W", 0.6351, 0.1551, 0.0527], ["S", 0.303, 0.8251, 0.9944], ["S", 0.3014, 0.8206, 0.1086], ["W", 0.8018, 0.4877, 0.0526], ["S", 0.469, 0.1547, 0.9954], ["S", 0.4682, 0.1547, 0.1099], ["W", 0.9682, 0.8208, 0.0525], ["S", 0.6343, 0.4867, 0.9958], ["S", 0.634, 0.4875, 0.1093], ["W", 0.9671, 0.3202, 0.0512], ["S", 0.6377, 0.99, 0.9958], ["S", 0.6349, 0.9873, 0.1095], ["O", 0.7705, 0.8587, 0.5162], ["O", 0.1785, 0.1812, 0.2956], ["Al", 0.1075, 0.3423, 0.7805], ["Al", 0.9039, 0.4896, 0.771], ["O", 0.1167, 0.9547, 0.8046], ["O", 0.5242, 0.7709, 0.5578], ["O", 0.6873, 0.0397, 0.4717], ["O", 0.5691, 0.3503, 0.5259], ["O", 0.4091, 0.9669, 0.6781], ["Al", 0.2607, 0.8356, 0.2962], ["O", 0.7922, 0.9163, 0.8911], ["O", 0.2495, 0.6212, 0.5611], ["O", 0.7558, 0.7923, 0.421], ["O", 0.9003, 0.5778, 0.7049], ["Si", 0.7927, 0.0204, 0.3234], ["O", 0.9299, 0.4956, 0.8937], ["O", 0.9917, 0.4003, 0.5693], ["Al", 0.823, 0.0264, 0.4972], ["O", 0.3393, 0.712, 0.7146], ["O", 0.6458, 0.4571, 0.6569], ["O", 0.7371, 0.5487, 0.2157], ["O", 0.716, 0.574, 0.8888], ["O", 0.3487, 0.9197, 0.7725], ["O", 0.6186, 0.5482, 0.3995], ["O", 0.6319, 0.259, 0.8936], ["Al", 0.0101, 0.2625, 0.43], ["O", 0.9455, 0.0791, 0.4419], ["O", 0.2501, 0.5814, 0.204], ["O", 0.5269, 0.6682, 0.4708], ["Si", 0.0978, 0.9982, 0.6568], ["O", 0.6445, 0.0484, 0.8461], ["Si", 0.5841, 0.2532, 0.3196], ["Al", 0.3449, 0.8492, 0.8998], ["O", 0.1527, 0.7806, 0.3568], ["O", 0.4239, 0.8858, 0.3255], ["O", 0.8087, 0.7372, 0.8], ["O", 0.0681, 0.6381, 0.6304], ["O", 0.3904, 0.8756, 0.2378], ["Si", 0.021, 0.3209, 0.321], ["O", 0.8855, 0.1751, 0.3003], ["O", 0.1333, 0.0375, 0.715], ["Si", 0.7019, 0.512, 0.5281], ["O", 0.0159, 0.6495, 0.8085], ["Si", 0.3887, 0.9548, 0.4688], ["O", 0.8563, 0.2807, 0.4225], ["Al", 0.6027, 0.352, 0.7764], ["Al", 0.6609, 0.627, 0.8322], ["Al", 0.755, 0.4307, 0.8774], ["O", 0.4833, 0.3613, 0.7321], ["O", 0.9282, 0.1521, 0.5382], ["O", 0.0816, 0.3007, 0.3713], ["Si", 0.5525, 0.2041, 0.5454], ["O", 0.4835, 0.1512, 0.599], ["Si", 0.2368, 0.5644, 0.2628], ["O", 0.0944, 0.3647, 0.4796], ["Si", 0.7473, 0.5683, 0.2751], ["Si", 0.3177, 0.8453, 0.7196], ["Al", 0.558, 0.7096, 0.3064], ["Si", 0.4923, 0.4292, 0.6764], ["O", 0.4863, 0.5711, 0.6831], ["O", 0.786, 0.5729, 0.4779], ["O", 0.9108, 0.6505, 0.2887], ["Si", 0.1266, 0.0837, 0.7695], ["Si", 0.3733, 0.0002, 0.6237], ["O", 0.2453, 0.3929, 0.8289], ["Si", 0.5919, 0.6702, 0.418], ["Al", 0.3239, 0.5541, 0.697], ["O", 0.6581, 0.9077, 0.2865], ["O", 0.8198, 0.3599, 0.6404], ["O", 0.4836, 0.9905, 0.4181], ["Al", 0.8315, 0.3885, 0.3823], ["Si", 0.0399, 0.6452, 0.87], ["O", 0.8856, 0.9575, 0.3418], ["O", 0.0002, 0.4078, 0.7727], ["O", 0.185, 0.0358, 0.3707], ["Al", 0.5371, 0.9741, 0.2749], ["O", 0.2638, 0.4199, 0.7433], ["Al", 0.5115, 0.8845, 0.3777], ["O", 0.2369, 0.9169, 0.4461], ["O", 0.9988, 0.7659, 0.8828], ["O", 0.4602, 0.0916, 0.5028], ["O", 0.3857, 0.0111, 0.8691], ["O", 0.1904, 0.3368, 0.5655], ["Si", 0.0571, 0.3077, 0.5348], ["O", 0.1614, 0.6507, 0.2859], ["Al", 0.2011, 0.2965, 0.6257], ["O", 0.2367, 0.9746, 0.2819], ["Al", 0.6827, 0.1273, 0.421], ["Si", 0.0283, 0.7137, 0.6719], ["O", 0.6757, 0.4126, 0.3013], ["Si", 0.3781, 0.7711, 0.5511], ["O", 0.9796, 0.8269, 0.6562], ["Al", 0.8068, 0.6436, 0.4203], ["O", 0.3614, 0.3183, 0.645], ["O", 0.4218, 0.2078, 0.3266], ["Si", 0.2555, 0.0997, 0.317], ["O", 0.0716, 0.1188, 0.6362], ["O", 0.9544, 0.4256, 0.3331], ["Si", 0.8317, 0.3732, 0.5808], ["Al", 0.0073, 0.6155, 0.33], ["O", 0.37, 0.8167, 0.4943], ["O", 0.6662, 0.6482, 0.2931], ["Al", 0.1354, 0.5362, 0.6075], ["O", 0.3926, 0.6265, 0.2831], ["Si", 0.5611, 0.1293, 0.8559], ["O", 0.1936, 0.4549, 0.6507], ["O", 0.6334, 0.6026, 0.5483], ["O", 0.8148, 0.506, 0.5659], ["O", 0.6916, 0.0221, 0.3687], ["O", 0.2899, 0.1862, 0.79], ["Al", 0.3265, 0.041, 0.8053], ["Al", 0.37, 0.3767, 0.7815], ["Al", 0.6346, 0.8969, 0.8714], ["O", 0.4899, 0.839, 0.9091], ["O", 0.372, 0.8859, 0.5864], ["O", 0.2, 0.6965, 0.8835], ["Al", 0.9733, 0.7899, 0.8199], ["O", 0.8881, 0.5657, 0.3849], ["O", 0.1506, 0.7898, 0.7117], ["O", 0.9834, 0.8251, 0.4134], ["O", 0.5687, 0.7229, 0.8409], ["O", 0.7145, 0.235, 0.5522], ["Si", 0.7646, 0.4301, 0.6798], ["Al", 0.9126, 0.9392, 0.4035], ["O", 0.132, 0.4008, 0.2773], ["O", 0.7592, 0.4371, 0.8133], ["O", 0.2257, 0.9971, 0.6272], ["O", 0.5163, 0.1826, 0.8058], ["Si", 0.1458, 0.8881, 0.3973], ["O", 0.6542, 0.2527, 0.3741], ["O", 0.7248, 0.3498, 0.7317], ["O", 0.5324, 0.4575, 0.8135], ["O", 0.0365, 0.1576, 0.7797], ["O", 0.6047, 0.1499, 0.2824], ["Si", 0.6169, 0.728, 0.524], ["O", 0.5236, 0.7282, 0.3734], ["H", 0.167, 0.5276, 0.1842], ["H", 0.3681, 0.8759, 0.2037], ["H", 0.6482, 0.5189, 0.2], ["H", 0.1941, 0.2095, 0.2618], ["H", 0.8024, 0.6553, 0.9013], ["H", 0.4687, 0.6672, 0.8466], ["H", 0.8742, 0.0083, 0.8948], ["H", 0.2276, 0.3507, 0.8608]]}, "structure_after_r2scan": {"lattice_angstrom": [[10.97, 0.0, 0.0], [-5.485, 9.5, 0.0], [0.0, 0.0, 27.291]], "sites_fractional": [["W", 0.1195, 0.65, 0.0515], ["S", 0.7856, 0.3157, 0.9957], ["S", 0.788, 0.3167, 0.1109], ["W", 0.2871, 0.9846, 0.0529], ["S", 0.9517, 0.6503, 0.9955], ["S", 0.9554, 0.6496, 0.1106], ["W", 0.1202, 0.1497, 0.053], ["S", 0.7871, 0.8156, 0.9961], ["S", 0.7869, 0.8156, 0.1112], ["W", 0.2876, 0.4835, 0.0524], ["S", 0.9529, 0.1479, 0.9952], ["S", 0.9541, 0.1505, 0.1105], ["W", 0.4554, 0.8169, 0.0524], ["S", 0.1199, 0.4821, 0.9944], ["S", 0.118, 0.4822, 0.108], ["W", 0.4525, 0.3153, 0.0533], ["S", 0.1194, 0.9828, 0.9955], ["S", 0.1207, 0.9837, 0.1108], ["W", 0.6201, 0.6497, 0.0534], ["S", 0.2871, 0.316, 0.9953], ["S", 0.2863, 0.3171, 0.1105], ["W", 0.7876, 0.9827, 0.0536], ["S", 0.4551, 0.6497, 0.9952], ["S", 0.4533, 0.65, 0.1104], ["W", 0.6204, 0.1502, 0.0537], ["S", 0.2896, 0.8204, 0.9946], ["S", 0.2869, 0.816, 0.1093], ["W", 0.7876, 0.483, 0.0534], ["S", 0.4542, 0.1502, 0.9957], ["S", 0.4528, 0.1493, 0.1111], ["W", 0.9537, 0.8162, 0.0535], ["S", 0.6194, 0.4819, 0.9964], ["S", 0.6194, 0.4821, 0.1103], ["W", 0.9523, 0.3151, 0.0522], ["S", 0.6235, 0.9857, 0.9963], ["S", 0.62, 0.9823, 0.111], ["O", 0.7794, 0.8626, 0.5142], ["O", 0.1796, 0.1823, 0.2956], ["Al", 0.1072, 0.336, 0.7798], ["Al", 0.9014, 0.4811, 0.7714], ["O", 0.1153, 0.9472, 0.8019], ["O", 0.5352, 0.7795, 0.5571], ["O", 0.6923, 0.0441, 0.4717], ["O", 0.5749, 0.3548, 0.5278], ["O", 0.4139, 0.9684, 0.6788], ["Al", 0.267, 0.8404, 0.2974], ["O", 0.7896, 0.9114, 0.89], ["O", 0.2606, 0.6238, 0.5615], ["O", 0.7605, 0.7948, 0.4191], ["O", 0.9047, 0.5798, 0.7033], ["Si", 0.7983, 0.0247, 0.3236], ["O", 0.9248, 0.4932, 0.8947], ["O", 0.9995, 0.4048, 0.569], ["Al", 0.8282, 0.0305, 0.4966], ["O", 0.3414, 0.7097, 0.7131], ["O", 0.6494, 0.457, 0.6565], ["O", 0.7444, 0.5508, 0.2166], ["O", 0.7118, 0.5711, 0.8876], ["O", 0.3505, 0.9132, 0.773], ["O", 0.6239, 0.5499, 0.3995], ["O", 0.6258, 0.2556, 0.8936], ["Al", 0.0151, 0.2671, 0.4298], ["O", 0.9497, 0.0835, 0.4413], ["O", 0.2485, 0.5861, 0.2042], ["O", 0.5343, 0.6719, 0.4705], ["Si", 0.1044, 0.9997, 0.6552], ["O", 0.6435, 0.0456, 0.847], ["Si", 0.5882, 0.2584, 0.32], ["Al", 0.3423, 0.8437, 0.8975], ["O", 0.1588, 0.786, 0.3579], ["O", 0.4304, 0.8898, 0.3263], ["O", 0.806, 0.7305, 0.7984], ["O", 0.0753, 0.6402, 0.6297], ["O", 0.3948, 0.879, 0.2387], ["Si", 0.0253, 0.3261, 0.3211], ["O", 0.8897, 0.1801, 0.3007], ["O", 0.1433, 0.0408, 0.7131], ["Si", 0.7083, 0.5165, 0.5289], ["O", 0.0125, 0.6419, 0.8082], ["Si", 0.3952, 0.96, 0.4695], ["O", 0.8611, 0.285, 0.422], ["Al", 0.6032, 0.3474, 0.7756], ["Al", 0.6579, 0.6243, 0.8309], ["Al", 0.7503, 0.4269, 0.8776], ["O", 0.482, 0.3517, 0.731], ["O", 0.9328, 0.1566, 0.5376], ["O", 0.0872, 0.3066, 0.3713], ["Si", 0.5598, 0.2082, 0.5462], ["O", 0.4936, 0.154, 0.6002], ["Si", 0.2415, 0.5694, 0.2631], ["O", 0.0996, 0.3699, 0.4793], ["Si", 0.7546, 0.5736, 0.276], ["Si", 0.3212, 0.8437, 0.7194], ["Al", 0.5635, 0.7142, 0.3059], ["Si", 0.4953, 0.4261, 0.6764], ["O", 0.4904, 0.568, 0.6853], ["O", 0.7891, 0.5755, 0.4781], ["O", 0.9179, 0.6575, 0.2897], ["Si", 0.1279, 0.0789, 0.768], ["Si", 0.3808, 0.0025, 0.6241], ["O", 0.2442, 0.3856, 0.8282], ["Si", 0.5965, 0.6719, 0.4173], ["Al", 0.3271, 0.5512, 0.6971], ["O", 0.6636, 0.9123, 0.2867], ["O", 0.8242, 0.361, 0.6398], ["O", 0.4888, 0.994, 0.4184], ["Al", 0.835, 0.3929, 0.3821], ["Si", 0.036, 0.6406, 0.8699], ["O", 0.8925, 0.9629, 0.3417], ["O", 0.9997, 0.4017, 0.7727], ["O", 0.1909, 0.0412, 0.3712], ["Al", 0.5421, 0.9787, 0.2753], ["O", 0.2638, 0.4143, 0.7425], ["Al", 0.517, 0.8871, 0.3784], ["O", 0.2436, 0.9237, 0.447], ["O", 0.9976, 0.764, 0.8812], ["O", 0.4665, 0.097, 0.5035], ["O", 0.3832, 0.0069, 0.8684], ["O", 0.1967, 0.3374, 0.5642], ["Si", 0.0627, 0.3113, 0.5343], ["O", 0.1681, 0.6554, 0.2877], ["Al", 0.2069, 0.2972, 0.6244], ["O", 0.244, 0.9796, 0.2831], ["Al", 0.6879, 0.1313, 0.4208], ["Si", 0.0334, 0.7149, 0.6711], ["O", 0.684, 0.4185, 0.3027], ["Si", 0.387, 0.7755, 0.5511], ["O", 0.9858, 0.8287, 0.655], ["Al", 0.8125, 0.6478, 0.4206], ["O", 0.3668, 0.319, 0.6433], ["O", 0.4266, 0.2173, 0.3263], ["Si", 0.2606, 0.1052, 0.3174], ["O", 0.0772, 0.1199, 0.6346], ["O", 0.9587, 0.4306, 0.3331], ["Si", 0.8394, 0.3774, 0.5805], ["Al", 0.0135, 0.621, 0.3309], ["O", 0.3762, 0.821, 0.4947], ["O", 0.6713, 0.6525, 0.2927], ["Al", 0.144, 0.5397, 0.6073], ["O", 0.3988, 0.6308, 0.2818], ["Si", 0.559, 0.1261, 0.8557], ["O", 0.1991, 0.4542, 0.6499], ["O", 0.641, 0.6084, 0.549], ["O", 0.8235, 0.5113, 0.5659], ["O", 0.6971, 0.0251, 0.3691], ["O", 0.2895, 0.1806, 0.7901], ["Al", 0.3263, 0.0356, 0.8044], ["Al", 0.3694, 0.3702, 0.7807], ["Al", 0.6309, 0.8915, 0.8711], ["O", 0.4865, 0.8341, 0.9092], ["O", 0.3802, 0.8885, 0.5869], ["O", 0.1959, 0.6906, 0.8835], ["Al", 0.971, 0.7836, 0.8179], ["O", 0.8939, 0.5705, 0.3854], ["O", 0.1547, 0.7906, 0.7111], ["O", 0.9896, 0.8306, 0.4146], ["O", 0.5645, 0.7192, 0.8394], ["O", 0.7226, 0.2404, 0.5513], ["Si", 0.7699, 0.4327, 0.6792], ["Al", 0.9179, 0.9432, 0.4034], ["O", 0.138, 0.4053, 0.2777], ["O", 0.7573, 0.4289, 0.8137], ["O", 0.2326, 0.9985, 0.6257], ["O", 0.5162, 0.1777, 0.8049], ["Si", 0.1519, 0.894, 0.3983], ["O", 0.6576, 0.2553, 0.3745], ["O", 0.7307, 0.3526, 0.7313], ["O", 0.5326, 0.454, 0.8118], ["O", 0.0365, 0.1514, 0.7783], ["O", 0.6068, 0.1539, 0.2829], ["Si", 0.6258, 0.7331, 0.5234], ["O", 0.5276, 0.7302, 0.373], ["H", 0.1624, 0.5326, 0.186], ["H", 0.3703, 0.8787, 0.205], ["H", 0.6545, 0.5186, 0.2014], ["H", 0.216, 0.2399, 0.2669], ["H", 0.7979, 0.6531, 0.8999], ["H", 0.4637, 0.6624, 0.8432], ["H", 0.8742, 0.9994, 0.885], ["H", 0.2275, 0.3437, 0.8601]]}, "definitions": "The barrier for holes is the channel's valence edge less the insulator's, and that for electrons is the insulator's conduction edge less the channel's. By our own rule, the glass's valence edge passes over one filled level for every 20 anions, which in oxides usually puts it 0.2 to 0.7 eV under the highest, and with nitrogen can put it further. Its conduction edge passes over up to as many empty levels that are spread over fewer than ten atoms.", "run_times": ["r²SCAN and HSE06 on the channel in our DFT code, 2 runs (3 to 12 atoms): 22 to 28 s each on 16 vCPUs (AMD EPYC, Intel Xeon).", "melt, quench and vibrations of the glass with PET-MAD, 6 runs (121 atoms): 1,973 to 2,787 s each on 4 vCPUs (AMD EPYC).", "r²SCAN relaxation of the glass in our DFT code, 6 runs (121 atoms): 88 to 274 s each on 16 vCPUs (AMD EPYC).", "levels of the glass in our DFT code, once with HSE06 and twice with dielectric-dependent PBE0, 6 runs (121 atoms): 221 to 248 s each on 16 vCPUs (AMD EPYC).", "melt and quench of the film with PET-MAD, 16 runs (144 atoms): 880 to 1,830 s each on 4 vCPUs (AMD EPYC, Intel Xeon).", "relaxation of the sheet on the film with PET-MAD and D3, 16 runs (180 atoms): 445 to 787 s each on 4 vCPUs (AMD EPYC).", "r²SCAN+rVV10 relaxation of the stack in our DFT code, 16 runs (180 atoms): 59 to 213 s each on 16 vCPUs (AMD EPYC, Intel Xeon)."]}